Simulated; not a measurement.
{"formula": "CuIn5Se8", "space_group": "P-42m", "property": "electronic permittivity and Born charges", "method": {"name": "HSE06 perturbation theory, with the ions held, on the structure from r²SCAN+rVV10", "program": "dft", "known_error": "In our tests of HSE06 on 19 crystals without moments, the electronic permittivity was typically 2% from the measured one, and at worst 35% too low."}, "notes": ["The structure's stability wasn't tested in HSE06.", "The remaining notes are on the crystal's structure and ground state.", "r²SCAN+rVV10 puts Cu's and Ag's filled d levels too high, so such a compound's gap is typically 0.6 to 1.1 eV too narrow, and can close."], "caution": "Some of these results are doubtful; see the notes after them.", "values": {"electronic_permittivity": null, "refractive_index": null, "principal_refractive_indices": null, "birefringence": null, "reflectance_below_the_gap": null, "electronic_polarisability_Å3_per_formula_unit": null, "electronic_permittivity_tensor": null, "born_charges_e": null}, "structure": {"cell": {"a": 5.78, "c": 11.51}, "sites": [["Cu", "1a", 0, 0, 0], ["In", "1b", 0.5, 0.5, 0.5], ["In", "4m", 0, 0.5, 0.2378], ["Se", "4n", 0.2263, 0.2263, 0.3842], ["Se", "4n", 0.2583, 0.2583, 0.8963]], "relaxed_in": "r²SCAN+rVV10", "starting_structure": "a calculated one from the Materials Project"}, "ground_state": {"method": "r²SCAN+rVV10", "program": "dft", "energy_above_hull_meV_per_atom": 1, "magnetic_order": "none"}, "notes_on_the_results": {"notes": ["The numbers that follow are only as calculated, and are too unsure to count as results. The response to a field didn't converge with the k-points of our usual mesh, and no finer one was run.", "Electronic permittivity ε∞, with the ions held: 6.97 in the plane of a and b and 7.00 along c, with a mean of 6.98. Well below the gap and above the vibrations, the mean gives a refractive index of 2.642, and the birefringence is 0.007, with the higher index for a field along c.", "Born charges in e, as means over directions: Cu +0.91, In1 +2.87 (principal values +2.62, +2.62 and +3.38), In2 +2.85, Se1 −2.14 (principal values −2.63, −2.60 and −1.20), Se2 −1.66 (principal values −2.61, −1.46 and −0.90).", "Where the gap without exact exchange is narrow or closed, as it is here, HSE06's electronic permittivity can be far off."]}, "run_times": {"this_property": ["HSE06 single point (14 atoms, 32 k-points): 79 s on 16 vCPUs (Intel Xeon).", "HSE06 DFPT permittivity and Born charges with their ground state (14 atoms, 32 k-points): 22 min on 32 vCPUs (Intel Xeon).", "Together these used 12 vCPU-hours."]}}